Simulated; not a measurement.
{"formula": "CaSb2O4", "space_group": "C2/m", "property": "surface energy and band edges", "of": {"face": "(4 0 1)", "termination": "Sb (out of CaSb), with O (out of SbO2) at 0.34 Å, O at 1.23 Å, SbO (out of SbO2) at 1.45 Å, Ca (out of CaSb) at 1.90 Å and O at 2.14 Å beneath it as cut"}, "method": {"name": "r²SCAN+rVV10 on a slab, with HSE06 for the band edges that are marked so", "program": "dft", "known_error": "In our tests on ten faces, ionisation energies were on average 0.4 eV off in HSE06 and 0.8 in r²SCAN, and up to 1.1 and 1.7 too low (MgO), and seven faces' affinities 0.3 and 0.4 eV off on average, and up to 0.9 and 1.2; the surface energy is untested."}, "notes": ["Layers, chains or molecules can stay where the learned potential left them, with forces under the limit, so the outer atoms' moves are unsure.", "The cut isn't flat, but goes round some atoms.", "The cut breaks 3.0 Ca–O (2.30 Å) bonds per nm², for the two new faces together.", "The slab is bare and stoichiometric. A learned potential (PET-OMat) chose its cut and starting positions, from which r²SCAN+rVV10 relaxed it, with its middle held. A reconstruction may have been missed.", "The values leave out spin–orbit coupling.", "The remaining notes are on the crystal's structure and ground state.", "The gap in r²SCAN+rVV10 is typically 20 to 30% too narrow, by our tests."], "caution": "The crystal's structure or ground state is in some doubt; see the notes after the results.", "structure": {"cell": {"a": 18.975, "b": 4.083, "c": 5.958, "beta": 96.84}, "sites": [["Ca", "4i", 0.2413, 0, 0.2537], ["Sb", "4i", 0.0986, 0, 0.8411], ["Sb", "4i", 0.4127, 0, 0.708], ["O", "4i", 0.1007, 0, 0.1866], ["O", "4i", 0.2, 0, 0.8623], ["O", "4i", 0.3137, 0, 0.5929], ["O", "4i", 0.4046, 0, 0.0474]], "relaxed_in": "r²SCAN+rVV10", "starting_structure": "a guess, made by putting other elements into another crystal's structure, and relaxing or resizing it with learned potentials", "slab": {"atoms": 70, "thickness_A": 17.4, "surface_cell": {"a": 4.08, "b": 16.22, "gamma": 82.8}}}, "values": {"surface_energy_J_per_m2": 0.39, "ionisation_energy_eV": 5.08, "electron_affinity_eV": 2.04, "ionisation_energy_hse06_eV": 5.41, "electron_affinity_hse06_eV": 1.74, "gap_at_face_eV": 3.04, "tensile_surface_stress_averaged_over_directions_N_per_m": 0.2, "outer_atoms_move_out_from_slab_middle_A": {"Sb": 0.06}}, "ground_state": {"method": "r²SCAN+rVV10", "program": "dft", "energy_above_hull_meV_per_atom": 16, "magnetic_order": "none"}, "notes_on_the_results": {"notes": ["The remaining notes are on the crystal's structure and ground state.", "Learned potentials relaxed some other structures of this formula and put them higher, and DFT didn't calculate them, so one may still be lower."]}, "run_times": {"this_property": ["The learned potential PET-OMat, first guess at the structure, which DFT may not use (14 atoms): 13 s on 4 vCPUs (AMD EPYC).", "The learned potential PET-OMat, screening and relaxations of candidate slabs, 3 runs (at most 128 atoms): from 1.8 min (1 face) to 5.5 min (15 faces) on 16 vCPUs, summing to 12 min.", "r²SCAN+rVV10 relaxation in a fixed cell, 6 runs (cell with vacuum): from 16 s (28 atoms, 12 k-points, 5 steps) to 58 s (84 atoms, 4 k-points, 6 steps) on 16 vCPUs (AMD EPYC), summing to 3.2 min.", "r²SCAN+rVV10 single point, 8 runs: from 10 s (28 atoms, 20 k-points, cell with vacuum) to 52 s (84 atoms, 10 k-points, cell with vacuum) on 16 vCPUs (AMD EPYC), summing to 3.1 min.", "r²SCAN+rVV10 single point, 4 runs: from 13 s (14 atoms, 60 k-points) to 32 s (42 atoms, 3 k-points, cell with vacuum) on 4 vCPUs (AMD EPYC), summing to 74 s.", "r²SCAN+rVV10 single point with band energies, 3 runs (cell with vacuum): from 42 s (42 atoms, 20 k-points, bands at 33 k-points) to 1.8 min (84 atoms, 10 k-points, bands at 14 k-points) on 16 vCPUs (AMD EPYC), summing to 4.1 min.", "r²SCAN+rVV10 single point with band energies, 2 runs (14 atoms, bands at 1 k-point): 8 s (25 k-points) and 9 s (35 k-points) on 4 vCPUs (AMD EPYC).", "HSE06 single point with band energies (14 atoms, 25 k-points, bands at 9 k-points): 20 s on 16 vCPUs (AMD EPYC).", "HSE06 single point, 3 runs (cell with vacuum): from 27 s (28 atoms, 9 k-points) to 94 s (56 atoms, 3 k-points) on 16 vCPUs (AMD EPYC), summing to 2.9 min.", "Together these used 7.0 vCPU-hours.", "These runs were for 3 cuts of its faces together."]}}